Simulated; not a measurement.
{"series": "The residual resistivity of Rh (fcc) with B between the sites", "what_changes": "their number", "about": "These values are gathered from the members' own records, and the series may have further members that aren't given here. A pair of members is compared in the methods that have both. The methods disagree on it if two put it in opposite orders, each by more than any stated margin, and it's otherwise too close to tell if one is within that margin. Signs are counted likewise. A percentage is null where the mean size is within the margin. Agreement between methods doesn't show that they're right.", "quantities": [{"quantity": "the residual resistivity, in µΩ·cm", "methods_and_checks": ["The Kubo–Greenwood formula on plane-wave DFT in VASP, with our own extrapolation from an added scattering rate η to none, in three random supercells of about 200 sites, with their atoms at rest after relaxations by a learned potential and then PBEsol. That potential alone chose the place between the sites. The cells' scatter leaves a value unsure by several per cent or more, in all the methods alike, so close members' order is unsure. We didn't calculate whether a crystal would hold so much disorder. We compared about 680 of our results with about 3 defects for each 100 sites, in PBEsol, with the dilute limit by another method and program, which they needn't match exactly. In hosts with ample carriers, about 530 defects with no spin gave a median of 0.99 times that limit, with four fifths between 0.78 and 1.22 times, and all between 0.3 and 2.5. Another 70 weak scatterers, whose limit is under 5 µΩ·cm, gave 0.8 to 2.3 times, and 34 that were run with spin 0.2 to 1.9. In semimetals and other hosts with few carriers, 46 gave 0.1 to 3.3 times. That leaves out the cases that we call unresolved and ten whose guests lay in another place, and no larger amount was compared. The functionals share these errors, so their spread is no bound on them. This method narrowly passed its lab check on crystals. r²SCAN (or PBEsol, for three with moments) was off by a factor of 1.32 on average, where our limit for passing is 1.35, against the measured residual resistivities of 21 crystals with 2 to 26% of vacancies or solutes. It gave 0.6 to 1.3 times the measured value, but 3.5 times for one nitride whose perfect crystal is unstable. It put in the right order all ten pairs that differ only in amount, and whose measured values differ by over 20%. None had interstitials or exchanged atoms, and none was of NiAl, TiN, Ru, Mo, Rh or Ir."], "members": [{"member": "2.9 for each 100 of all its sites", "r²SCAN": 4.6, "PBEsol": 4.8, "LDA": 4.8}, {"member": "5.8 for each 100 of all its sites", "r²SCAN": 8.2, "PBEsol": 8.5, "LDA": 8.6}, {"member": "12.0 for each 100 of all its sites", "r²SCAN": 16.0, "PBEsol": 16.2, "LDA": 16.2}], "agreement": {"margin": 2.0, "all methods": {"on_each_member's_sign": {"agree": 3, "disagree": 0}, "on_each_pair's_order": {"agree": 3, "disagree": 0}}, "PBEsol against r²SCAN": {"on_each_member's_sign": {"agree": 3, "disagree": 0}, "on_each_pair's_order": {"agree": 3, "disagree": 0}, "mean_difference": 0.233, "mean_absolute_difference_as_percent_of_the_mean_size": 2.4, "mean_absolute_difference_in_changes_between_members_as_percent_of_their_mean_size": 0.9}, "LDA against r²SCAN": {"on_each_member's_sign": {"agree": 3, "disagree": 0}, "on_each_pair's_order": {"agree": 3, "disagree": 0}, "mean_difference": 0.267, "mean_absolute_difference_as_percent_of_the_mean_size": 2.8, "mean_absolute_difference_in_changes_between_members_as_percent_of_their_mean_size": 1.8}}}]}